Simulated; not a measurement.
{"formula": "C8H24Cl2N4", "space_group": "P2_1/c", "property": "band gap", "method": {"name": "HSE06, without phonons or spin–orbit coupling, but for the values that name the coupling", "program": "dft", "known_error": "In our tests on crystals of molecules or rare-gas atoms, HSE06's gap was 2 to 4.6 eV narrower than our G₀W₀'s and 3.8 narrower than one measured band gap, though 0.3 above one edge of absorption."}, "notes": ["HSE06's band edges were sought on its k-mesh, at points where the ground state's bands lie at or near their edges, and where its own levels pointed to a narrower gap. So a place that symmetry doesn't fix is usually taken from those bands, and is only rough.", "Coordinates of k are in the reciprocal axes of the conventional cell."], "values": {"band_gap_eV": 6.77, "gap_type": "indirect, but nearly direct", "valence_top_at": "near k = (0.5, 0.17, 0)", "conduction_bottom_at": "zone-boundary point k = (0.5, 0, 0)", "least_direct_gap_eV": 6.78, "least_direct_gap_at": "near k = (0.5, 0.11, 0)", "band_gap_with_spin_orbit_eV": 6.77}, "structure": {"cell": {"a": 5.333, "b": 11.637, "c": 10.431, "beta": 91.21}, "sites": [["C", "4e", 0, 0.018, 0.2029], ["C", "4e", 0.0686, 0.0096, 0.4376], ["C", "4e", 0.1352, 0.2252, 0.1945], ["C", "4e", 0.2172, 0.101, 0.182], ["H", "4e", -0.0057, 0.2456, 0.1203], ["H", "4e", 0.0546, 0.2419, 0.288], ["H", "4e", 0.0668, 0.5691, 0.6838], ["H", "4e", 0.1509, 0.5362, 0.3671], ["H", "4e", 0.1898, 0.0858, 0.4471], ["H", "4e", 0.1914, 0.564, 0.9201], ["H", "4e", 0.2115, 0.5936, 0.1565], ["H", "4e", 0.2824, 0.1078, 0.6732], ["H", "4e", 0.2904, 0.0861, 0.0862], ["H", "4e", 0.3711, 0.0831, 0.2504], ["H", "4e", 0.4481, 0.2143, 0.5983], ["H", "4e", 0.4684, 0.2015, 0.7597], ["N", "4e", 0.1119, 0.5197, 0.1693], ["N", "4e", 0.3492, 0.1942, 0.68], ["Cl", "4e", 0.3535, 0.7319, 0.5634]], "relaxed_in": "r²SCAN+rVV10", "starting_structure": "a measured one from the Crystallography Open Database"}, "ground_state": {"method": "r²SCAN+rVV10", "program": "dft", "energy_above_hull_meV_per_atom": 87, "band_gap_eV": 5.68, "magnetic_order": "none"}, "notes_on_the_results": {"notes": ["At their nearest, the two edges' k-points lie 0.09 Å⁻¹ apart.", "Spin–orbit coupling doesn't change the gap in r²SCAN on this structure, and so is taken not to change HSE06's.", "The remaining notes are on the crystal's structure and ground state.", "Its volume ends 5% smaller than in the measured structure from which it began. The calculation leaves out thermal and zero-point expansion."]}, "run_times": {"this_property": ["HSE06 single point with band energies (76 atoms, 8 k-points, bands at 7 k-points): 49 s on 32 vCPUs (Intel Xeon).", "r²SCAN single point, 2 runs (76 atoms): 8 s (20 k-points) and 41 s (72 k-points) on 16 vCPUs (Intel Xeon).", "r²SCAN single point with band energies, 3 runs (76 atoms, 20 k-points): from 12 s (bands at 27 k-points) to 30 s (bands at 61 k-points) on 16 vCPUs (Intel Xeon), summing to 55 s.", "r²SCAN+SOC single point with band energies (76 atoms, 20 k-points, with a search for the band edges over many further k-points): 29 s on 16 vCPUs (Intel Xeon).", "Together these used 62 vCPU-minutes.", "Of these, the runs added for a study of the band edges with spin–orbit coupling (methods run: r²SCAN, r²SCAN+SOC) used 35 vCPU-minutes.", "A calculation may also rest on runs that weren't added for it."]}}